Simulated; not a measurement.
{"series": "The step along [3-31] between (110) terraces, on the (5 4 -3) faces of C11b crystals", "what_changes": "the crystal", "about": "These values are gathered from the members' own records, and the series may have further members that aren't given here. A pair of members is compared in the methods that have both. The methods disagree on it if two put it in opposite orders, each by more than any stated margin, and it's otherwise too close to tell if one is within that margin. Signs are counted likewise. A percentage is null where the mean size is within the margin. Agreement between methods doesn't show that they're right.", "quantities": [{"quantity": "the step's energy, in meV/Å", "methods_and_checks": ["Single points in VASP on PBEsol's structures, each stretched to the method's own bulk lattice, at 0 K and with no reconstruction. The slabs are about 18 Å thick, with 0.3 eV of smearing. The method missed our check against 13 measured step energies: r²SCAN+rVV10 was within 20% on Cu, Ag, Pt and Pb, but far off on TiN(111) and Nb(110). Its dipoles were 28% and 76% under two measured ones."], "members": [{"member": "MoSi₂", "r²SCAN+rVV10": 142.4, "PBEsol": 146.9, "RPBE": 109.9, "LDA": 151.2}, {"member": "WSi₂", "note": "The thinner slab moves PBEsol's dipole of 0.021 debye by 0.025, so the dipoles are only rough.", "r²SCAN+rVV10": 134.6, "PBEsol": 137.8, "RPBE": 100.7, "LDA": 142.0}], "agreement": {"margin": 3.0, "all methods": {"on_each_member's_sign": {"agree": 2, "disagree": 0}, "on_each_pair's_order": {"agree": 1, "disagree": 0}}, "PBEsol against r²SCAN+rVV10": {"on_each_member's_sign": {"agree": 2, "disagree": 0}, "on_each_pair's_order": {"agree": 1, "disagree": 0}, "mean_difference": 3.85, "mean_absolute_difference_as_percent_of_the_mean_size": 2.8, "mean_absolute_difference_in_changes_between_members_as_percent_of_their_mean_size": 16.7}, "RPBE against r²SCAN+rVV10": {"on_each_member's_sign": {"agree": 2, "disagree": 0}, "on_each_pair's_order": {"agree": 1, "disagree": 0}, "mean_difference": -33.2, "mean_absolute_difference_as_percent_of_the_mean_size": 24.0, "mean_absolute_difference_in_changes_between_members_as_percent_of_their_mean_size": 17.9}, "LDA against r²SCAN+rVV10": {"on_each_member's_sign": {"agree": 2, "disagree": 0}, "on_each_pair's_order": {"agree": 1, "disagree": 0}, "mean_difference": 8.1, "mean_absolute_difference_as_percent_of_the_mean_size": 5.8, "mean_absolute_difference_in_changes_between_members_as_percent_of_their_mean_size": 17.9}}}, {"quantity": "the step's dipole, in debye for each period", "methods_and_checks": ["Single points in VASP on PBEsol's structures, each stretched to the method's own bulk lattice, at 0 K and with no reconstruction. The slabs are about 18 Å thick, with 0.3 eV of smearing. The method missed our check against 13 measured step energies: r²SCAN+rVV10 was within 20% on Cu, Ag, Pt and Pb, but far off on TiN(111) and Nb(110). Its dipoles were 28% and 76% under two measured ones."], "members": [{"member": "MoSi₂", "r²SCAN+rVV10": 0.005, "PBEsol": 0.082, "RPBE": 0.037, "LDA": 0.078}, {"member": "WSi₂", "note": "The thinner slab moves PBEsol's dipole of 0.021 debye by 0.025, so the dipoles are only rough.", "r²SCAN+rVV10": -0.069, "PBEsol": 0.021, "RPBE": -0.014, "LDA": 0.023}], "agreement": {"margin": 0.02, "all methods": {"on_each_member's_sign": {"agree": 0, "disagree": 1, "too_close_to_tell": 1}, "on_each_pair's_order": {"agree": 1, "disagree": 0}}, "PBEsol against r²SCAN+rVV10": {"on_each_member's_sign": {"agree": 0, "disagree": 1, "too_close_to_tell": 1}, "on_each_pair's_order": {"agree": 1, "disagree": 0}, "mean_difference": 0.0835, "mean_absolute_difference_as_percent_of_the_mean_size": 225.7, "mean_absolute_difference_in_changes_between_members_as_percent_of_their_mean_size": 17.6}, "RPBE against r²SCAN+rVV10": {"on_each_member's_sign": {"agree": 0, "disagree": 0, "too_close_to_tell": 2}, "on_each_pair's_order": {"agree": 1, "disagree": 0}, "mean_difference": 0.0435, "mean_absolute_difference_as_percent_of_the_mean_size": 117.6, "mean_absolute_difference_in_changes_between_members_as_percent_of_their_mean_size": 31.1}, "LDA against r²SCAN+rVV10": {"on_each_member's_sign": {"agree": 0, "disagree": 1, "too_close_to_tell": 1}, "on_each_pair's_order": {"agree": 1, "disagree": 0}, "mean_difference": 0.0825, "mean_absolute_difference_as_percent_of_the_mean_size": 223.0, "mean_absolute_difference_in_changes_between_members_as_percent_of_their_mean_size": 25.7}}}]}